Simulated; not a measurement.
{"series": "the Ti 2p line of Ti that is bonded to three N and two O at an interface, from that of the TiN electrode there, by the stack", "what_changes": "the stack, and the atom's own place and strain", "about": "These values are gathered from the members' own records, and the series may have further members that aren't given here. A pair of members is compared in the methods that have both. The methods disagree on it if two put it in opposite orders, each by more than any stated margin, and it's otherwise too close to tell if one is within that margin. Signs are counted likewise. A percentage is null where the mean size is within the margin. Agreement between methods doesn't show that they're right.", "quantities": [{"quantity": "its shift, in eV", "methods_and_checks": ["XPS binding energies by ΔSCF in VASP 6.6.1, with plane waves to 420 eV and PAW potentials, in the meta-GGA r²SCAN, the meta-GGA LAK and the GGA PBEsol, each self-consistent. A binding energy is the total energy with one core electron taken from one atom, less the ground state's, with the atoms held. The valence electrons relax about the hole. The hole is spherical and has no spin, and the other core electrons are frozen, so there are no multiplets, spin–orbit splittings, satellites or widths. The structures were relaxed beforehand in our DFT code's r²SCAN. The runs have the one k-point (¼, ¼, 0), 0.2 eV of Gaussian smearing and no spin. The electron goes to the Fermi level, so the cell stays neutral. The hole's periodic images are removed by this study's own model of a Gaussian charge between grounded plates, with the oxide's calculated optical permittivity. The metal's electrons screen the hole, partly on its own atom, whose gain is counted in the bands within about 1 eV of the Fermi level. Holes are made only in the metal and within about 5.5 Å of it, since in so small a cell a further one and its images can pull the oxide's conduction band down to the Fermi level. Each binding energy is calculated as a difference from the same line in a gas, and put on an absolute scale by the measured Ti 2p₃/₂ at 465.4 eV in TiCl₄ (as given in Kahk, Faraday Discuss., 236, 364, 2022). A shift uses no measured value. Against measurements, this study's HSE06 values (r²SCAN's at metals) were off on average by 0.32 eV (28.4%) in 55 shifts of atoms at interfaces or defects (with the right sign in 50 of the 51 of 0.3 eV or more), 0.33 eV (12.1%) in 16 shifts between layers (with the right sign in 16 of the 16 of 0.3 eV or more) and 0.42 eV (42% of a typical shift of 1 eV) in 38 lines counted from another element's or from a metal's Fermi level. Our marks are 25% with nine right signs in ten for each of the first two groups, and 0.5 eV for the third. By those, the first misses. Without GeO₂'s values, whose miss led us to change Ge's PAW file, the first group was 0.29 eV (26.6%) off, and the first misses. 49 more measured values have no calculated one. A measured peak's assignment to a bonding is itself often inferred, and some were measured on another shell, as Ga's and Ge's 3d. As a test of the frozen core, HSE06's shifts between gas molecules were set against all-electron ΔSCF in PySCF: Ti 2p was, in one shift, 0.29 eV (7%) too large. Each value is one atom's, in one small model, and atoms of one bonding differ by a few tenths of an eV in a glass. The core is frozen but for the hole."], "members": [{"member": "Ti132 in a stack of monoclinic HfO₂(001) between TiN(111) electrodes, in the electrode's outer plane at interface 1", "r²SCAN": -0.45, "LAK": -0.45, "PBEsol": -0.42}, {"member": "Ti17 in a stack of orthorhombic Hf₀.₅Zr₀.₅O₂ between TiN(111) electrodes with 5.6 more O per nm², in the electrode's outer plane at interface 2", "note": "The oxide's first layer at interface 1 is polarised the other way, which makes a head-to-head wall about 5 Å in, with an extra O atom. The Zr atoms at the head-to-head wall can trap electrons, which then count in the charge state of a defect beside them.", "r²SCAN": -0.32, "LAK": -0.31, "PBEsol": -0.35}, {"member": "Ti19 in a stack of orthorhombic Hf₀.₅Zr₀.₅O₂ between TiN(111) electrodes, in the electrode's outer plane at interface 2", "r²SCAN": -0.39, "LAK": -0.38, "PBEsol": -0.39}], "agreement": {"margin": 0.1, "all methods": {"on_each_member's_sign": {"agree": 3, "disagree": 0}, "on_each_pair's_order": {"agree": 0, "disagree": 0, "too_close_to_tell": 3}}, "LAK against r²SCAN": {"on_each_member's_sign": {"agree": 3, "disagree": 0}, "on_each_pair's_order": {"agree": 1, "disagree": 0, "too_close_to_tell": 2}, "mean_difference": 0.00667, "mean_absolute_difference_as_percent_of_the_mean_size": 1.7, "mean_absolute_difference_in_changes_between_members_as_percent_of_their_mean_size": null}, "PBEsol against r²SCAN": {"on_each_member's_sign": {"agree": 3, "disagree": 0}, "on_each_pair's_order": {"agree": 0, "disagree": 0, "too_close_to_tell": 3}, "mean_difference": 0.0, "mean_absolute_difference_as_percent_of_the_mean_size": 5.2, "mean_absolute_difference_in_changes_between_members_as_percent_of_their_mean_size": null}}}]}